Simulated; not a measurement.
{"formula": "Li2CoSnO4", "space_group": "C2", "property": "Bader charges", "method": {"name": "r²SCAN+U (U = 2.3 eV on Co), with Bader's analysis of the density", "program": "our DFT code", "known_error": "In our tests on over 100 crystals, our DFT code's and VASP's mean charges of an element differed by 0.01 e in the median, and by about 0.3 e at most, in perchlorates, where our DFT code's match a calculation with all the electrons."}, "notes": ["Sites are numbered by element in the order of the structure's list, and are given only where an element's atoms differ by 0.05 e or more.", "A Bader charge is not an oxidation state: in a salt it's usually smaller, and in an alloy it also counts how the atoms share the space.", "Our own script averages the atoms' charges, and gives any maximum of the density on a bond between two like atoms of a non-metal or metalloid to those atoms.", "The values leave out spin–orbit coupling.", "The remaining notes are on the crystal's structure and ground state.", "In our tests on oxides, the gap in r²SCAN with a U missed measured ones by 0.5 eV on average, and was about as often too wide as too narrow.", "r²SCAN+U can choose the wrong magnetic order, or give one to a crystal that really has none.", "With a U, an order of the d orbitals can distort a crystal far more than it really does."], "structure": {"cell": {"a": 5.905, "b": 5.908, "c": 5.34, "beta": 123.4}, "sites": [["Li", "2a", 0, 0, 0], ["Li", "2b", 0, 0.7509, 0.5], ["Co", "2a", 0, 0.5009, 0], ["Sn", "2b", 0, 0.2498, 0.5], ["O", "4c", 0.2288, 0.2533, 0.9549], ["O", "4c", 0.2447, 0.4996, 0.4879]], "relaxed_in": "r²SCAN+U (U = 2.3 eV on Co)", "starting_structure": "a calculated one from the Alexandria database"}, "values": {"mean_charges_e": {"Li": 0.9, "Co": 1.35, "Sn": 2.54, "O": -1.42}, "charges_of_unlike_sites_e": {"O1": -1.4, "O2": -1.45}, "mean_basin_volumes_Å3": {"Li": 3.0, "Co": 9.1, "Sn": 9.6, "O": 13.3}}, "ground_state": {"method": "r²SCAN+U", "program": "our DFT code", "energy_above_hull_meV_per_atom": 13, "magnetic_order": "antiferromagnetic"}, "notes_on_the_results": {"notes": ["The remaining notes are on the crystal's structure and ground state.", "The crystal's structure is within 0.1 Å of space group I-4m2.", "The crystal's relaxation began in space group I-4m2 with 8 atoms in the primitive cell, and didn't keep that symmetry."]}, "run_times": {"this_property": ["Our DFT code, r²SCAN+U single point with Bader charges (16 atoms, 294 k-points, spin-polarised): 40 s on 16 vCPUs (AMD EPYC)."]}}